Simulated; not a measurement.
{"material": "amorphous Ga₈₉Sn₁₁ oxide", "family": "amorphous oxide semiconductors", "design": {"base": "Ga", "second": "Sn", "second_percent": 11, "third": null, "third_percent": 0, "fourth": null, "fourth_percent": 0}, "nominal_atomic_percent": {"Ga": 34.83, "O": 60.86, "Sn": 4.31}, "method": "One cell of this glass, which learned potentials quenched from the melt and DFT then relaxed. One cell's values scatter about the glass's. Springs kept the hot anions from pairing. So fast a quench leaves more disorder than a real glass has, and the composition may really crystallise or unmix. VASP then calculated the cells in r²SCAN+rVV10 at one k-point, without spin. A learned potential proposes how the ions follow a strain or a field, and directions in which it slides are pinned. That can leave one cell's modulus a fifth too high. The moduli are Voigt's averages, an upper bound. Neighbours are counted within 1.32 times the cation's usual distance to its three nearest anions, and their means are over the cations. The mean bond length averages each kind of bond's median. The formation energy is from the elements' crystals and molecules, with no correction. The electrons' responses are plain r²SCAN's. The spectrum is of independent electrons on a finer mesh, with the empty bands raised by HSE06's shift. Tauc's line is fitted where α is 30,000 to 200,000 per cm, and no gap is given where it ends well below the cells' lowest transitions. The index is at 633 nm, from ε∞ in a finite field, with that spectrum's dispersion.", "check_against_measurements": {"summary": "Against measurements on dense films and bulk glasses of oxides and oxynitrides, this method's mean error, and its root-mean-square error in a change, were: density 1% low and 5% (45 cases); Young's modulus 18% low and 21% (29 cases); index 1% high and 3% (34 cases); dielectric constant κ 3% low and 37% (76 cases); Tauc gap 13% low and 23% (31 cases, and 1 with no value). Over amorphous materials of all sorts, they were 1% high and 2% for 50 bond lengths, and 1% high and 13% for 53 coordination numbers. No formation energy or thermal conductivity was compared.", "properties": {"density": {"bar": "met", "least_change_taken_as_resolved": "12%"}, "Young's modulus": {"bar": "missed, with an error in a change of 21% (23% among films), against a bar of 11% and 64% for predicting no change", "least_change_taken_as_resolved": "26%"}, "refractive index": {"bar": "missed, with an error in a change of 4.1% among films, against a bar of 3.5% and 19% for predicting no change", "least_change_taken_as_resolved": "7%"}, "dielectric constant κ": {"bar": "missed, with an error in a change of 37% (45% among films), against a bar of 15% and 90% for predicting no change", "least_change_taken_as_resolved": "57%"}, "mean bond length": {"bar": "missed, with an error in a change of 2.7% among films, against a bar of 2% and 22% for predicting no change", "least_change_taken_as_resolved": "4%"}, "mean coordination number": {"bar": "missed, with an error in a change of 13% (15% among films), against a bar of 10% and 69% for predicting no change", "least_change_taken_as_resolved": "17%"}}}, "atoms_in_the_cell": {"Ga": 34, "O": 61, "Sn": 5}, "density_g_per_cm3": 5.498, "youngs_modulus_gpa": 117.715, "mean_coordination": 4.769, "mean_bond_length_angstrom": 1.916, "formation_energy_ev_per_atom": -1.966, "static_dielectric_constant": 12.035, "refractive_index": 1.926, "bulk_modulus_gpa": 114.313, "shear_modulus_gpa": 44.308, "electronic_dielectric_constant": 3.587, "hse06_gap_between_levels_at_gamma_ev": 3.118, "failures": [], "structure_from_the_learned_potential": {"cubic_cell_side_angstrom": 10.613, "positions_angstrom": {"Ga": [[2.375, 4.462, 5.778], [6.049, 7.479, 5.024], [9.272, 1.194, 9.938], [6.008, 1.553, 5.085], [0.27, 7.202, 7.773], [10.037, 2.834, 2.691], [4.836, 4.101, 0.08], [7.738, 6.363, 7.379], [4.445, 3.17, 7.53], [8.508, 8.63, 9.726], [2.481, 5.256, 8.523], [9.454, 10.516, 1.913], [1.753, 8.86, 1.335], [0.38, 6.572, 0.123], [5.249, 4.686, 5.124], [1.09, 2.514, 8.164], [1.466, 0.787, 0.064], [5.35, 0.576, 1.944], [3.843, 6.953, 2.99], [8.543, 3.531, 8.206], [8.925, 8.953, 4.471], [3.884, 7.081, 10.471], [10.266, 10.37, 7.626], [7.921, 5.529, 0.018], [0.347, 3.666, 0.116], [6.221, 1.53, 9.635], [6.599, 3.124, 2.183], [4.082, 9.887, 9.382], [2.742, 3.929, 2.67], [10.089, 4.721, 5.678], [3.056, 0.593, 6.499], [3.507, 8.18, 7.226], [1.076, 9.241, 5.39], [7.854, 5.229, 3.425]], "O": [[9.422, 1.169, 3.302], [0.143, 1.422, 6.948], [3.031, 9.944, 7.816], [0.021, 8.178, 4.332], [1.132, 5.657, 5.178], [8.324, 9.286, 2.775], [10.109, 7.619, 9.431], [3.957, 5.387, 9.739], [0.545, 8.88, 7.129], [7.706, 5.074, 8.779], [7.127, 6.9, 3.332], [3.727, 0.564, 2.692], [5.803, 9.719, 0.948], [7.38, 7.896, 8.338], [4.174, 3.508, 1.651], [2.119, 6.903, 7.787], [4.864, 7.027, 1.431], [10.101, 3.097, 9.06], [6.152, 1.822, 0.811], [0.206, 7.496, 1.737], [6.537, 4.528, 0.735], [1.008, 3.614, 2.009], [8.774, 3.46, 6.389], [5.589, 3.069, 6.1], [6.331, 1.548, 3.29], [9.493, 5.648, 4.092], [9.666, 5.18, 0.488], [2.673, 8.451, 2.882], [7.454, 0.791, 5.976], [2.909, 2.146, 7.379], [2.822, 8.434, 5.466], [3.364, 3.738, 4.443], [6.659, 5.868, 5.974], [3.776, 4.83, 7.04], [9.825, 10.246, 5.491], [4.4, 8.109, 9.064], [2.397, 5.803, 2.651], [7.648, 8.433, 5.637], [5.67, 0.061, 8.678], [1.265, 4.18, 7.281], [2.943, 10.291, 0.128], [7.715, 7.387, 0.392], [8.565, 10.067, 8.264], [0.696, 10.361, 1.485], [2.128, 7.58, 0.087], [10.503, 3.132, 4.58], [5.342, 8.709, 3.643], [1.795, 2.472, 9.984], [9.996, 2.027, 0.834], [4.645, 0.384, 5.539], [6.308, 4.247, 3.692], [0.235, 0.359, 9.314], [5.087, 2.942, 9.206], [8.655, 10.233, 0.23], [8.403, 3.714, 2.454], [5.28, 8.461, 6.54], [1.256, 5.143, 9.912], [4.537, 6.335, 4.574], [9.603, 6.121, 6.964], [2.002, 0.203, 5.018], [7.853, 2.008, 9.037]], "Sn": [[3.664, 9.817, 4.092], [6.615, 8.226, 1.931], [9.397, 1.615, 5.38], [6.877, 9.585, 7.189], [0.615, 6.5, 3.409]]}}, "structure_relaxed_by_dft": {"cubic_cell_side_angstrom": 10.597, "positions_angstrom": {"Ga": [[2.368, 4.442, 5.76], [6.042, 7.479, 5.011], [9.253, 1.191, 9.905], [6.003, 1.547, 5.08], [0.282, 7.18, 7.764], [10.021, 2.843, 2.701], [4.831, 4.075, 0.078], [7.723, 6.368, 7.361], [4.446, 3.153, 7.516], [8.487, 8.624, 9.71], [2.485, 5.24, 8.499], [9.43, 10.539, 1.901], [1.756, 8.854, 1.329], [0.379, 6.565, 0.12], [5.23, 4.685, 5.135], [1.094, 2.507, 8.162], [1.48, 0.786, 0.079], [5.321, 0.583, 1.935], [3.829, 6.937, 2.986], [8.525, 3.533, 8.187], [8.906, 8.941, 4.45], [3.883, 7.058, 10.455], [10.263, 10.345, 7.618], [7.91, 5.525, 0.021], [0.344, 3.662, 0.121], [6.217, 1.508, 9.615], [6.58, 3.123, 2.181], [4.097, 9.855, 9.39], [2.747, 3.894, 2.668], [10.088, 4.719, 5.674], [3.036, 0.587, 6.498], [3.508, 8.169, 7.22], [1.071, 9.232, 5.375], [7.825, 5.23, 3.441]], "O": [[9.393, 1.182, 3.326], [0.157, 1.418, 6.938], [3.023, 9.934, 7.83], [0.022, 8.174, 4.299], [1.15, 5.677, 5.175], [8.284, 9.306, 2.76], [10.087, 7.611, 9.415], [3.955, 5.363, 9.716], [0.559, 8.856, 7.118], [7.692, 5.078, 8.768], [7.124, 6.919, 3.337], [3.696, 0.601, 2.697], [5.751, 9.704, 0.913], [7.353, 7.894, 8.329], [4.185, 3.467, 1.653], [2.134, 6.89, 7.769], [4.866, 7.012, 1.434], [10.082, 3.086, 9.055], [6.168, 1.806, 0.806], [0.204, 7.496, 1.732], [6.529, 4.517, 0.733], [1.009, 3.596, 2.004], [8.758, 3.445, 6.364], [5.606, 3.061, 6.101], [6.319, 1.535, 3.285], [9.487, 5.635, 4.084], [9.654, 5.167, 0.504], [2.671, 8.444, 2.882], [7.445, 0.779, 5.982], [2.894, 2.153, 7.371], [2.823, 8.438, 5.457], [3.369, 3.702, 4.439], [6.659, 5.85, 5.948], [3.786, 4.818, 7.009], [9.812, 10.229, 5.487], [4.41, 8.077, 9.042], [2.391, 5.774, 2.638], [7.656, 8.407, 5.647], [5.67, 0.046, 8.644], [1.247, 4.179, 7.264], [2.95, 10.262, 0.155], [7.699, 7.384, 0.4], [8.557, 10.058, 8.251], [0.69, 10.352, 1.498], [2.126, 7.568, 0.074], [10.534, 3.13, 4.589], [5.346, 8.731, 3.631], [1.803, 2.477, 9.985], [9.948, 2.005, 0.851], [4.635, 0.385, 5.541], [6.265, 4.254, 3.678], [0.253, 0.36, 9.306], [5.067, 2.91, 9.197], [8.624, 10.22, 0.223], [8.385, 3.712, 2.475], [5.277, 8.456, 6.521], [1.251, 5.135, 9.884], [4.518, 6.34, 4.577], [9.585, 6.113, 6.95], [1.989, 0.221, 4.999], [7.835, 2.002, 8.994]], "Sn": [[3.657, 9.82, 4.084], [6.597, 8.233, 1.921], [9.4, 1.614, 5.382], [6.87, 9.588, 7.168], [0.613, 6.489, 3.399]]}}, "run_times": ["melt and quench on the learned potential PET-MAD-S 1.6, 6 runs (97 to 102 atoms): 1,777 to 3,747 s each on 16 vCPUs (AMD EPYC, Intel Xeon).", "r²SCAN+rVV10 relaxation in VASP, 6 runs (97 to 102 atoms): 686 to 1,814 s each on 16 vCPUs (AMD EPYC, Intel Xeon).", "r²SCAN response to a field in VASP, 4 runs (97 to 102 atoms): 1,271 to 2,973 s each on 16 vCPUs (AMD EPYC, Intel Xeon).", "r²SCAN+rVV10 force constants in VASP, 4 runs (97 to 102 atoms): 1,027 to 1,930 s each on 16 vCPUs (AMD EPYC, Intel Xeon).", "r²SCAN+rVV10 elastic constants in VASP, 5 runs (97 to 100 atoms): 1,556 to 2,933 s each on 16 vCPUs (AMD EPYC, Intel Xeon).", "HSE06 levels in VASP, 4 runs (97 to 102 atoms): 233 to 294 s each on 16 vCPUs (AMD EPYC, Intel Xeon).", "r²SCAN optical spectrum in VASP, 4 runs (97 to 102 atoms): 1,084 to 2,565 s each on 16 vCPUs (AMD EPYC, Intel Xeon).", "r²SCAN+rVV10 elastic constants in VASP, with no result: 3,335 s on 16 vCPUs (AMD EPYC)."]}